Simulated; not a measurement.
{"material": "amorphous Si₇₂Al₂₈ oxide", "family": "silicate glasses and oxynitrides", "design": {"base": "Si", "second": "Al", "second_percent": 28, "third": null, "third_percent": 0, "fourth": null, "fourth_percent": 0, "nitrogen": 0}, "nominal_atomic_percent": {"Al": 9.79, "O": 65.03, "Si": 25.17}, "method": "One cell of this glass, which learned potentials quenched from the melt and DFT then relaxed. One cell's values scatter about the glass's. Springs kept the hot anions from pairing. So fast a quench leaves more disorder than a real glass has, and the composition may really crystallise or unmix. VASP then calculated the cells in r²SCAN+rVV10 at one k-point, without spin. A cell counts as relaxed if no force is over 0.15 eV/Å. A learned potential proposes how the ions follow a strain or a field, and directions in which it slides are pinned. That can leave one cell's modulus a fifth too high. The moduli are Voigt's averages, an upper bound. Neighbours are counted within 1.32 times the cation's usual distance to its three nearest anions, and their means are over the cations. The mean bond length averages each kind of bond's median. The formation energy is from the elements' crystals and molecules, whose runs had their own cutoff and k-meshes, with no correction. The electrons' responses are plain r²SCAN's. The spectrum is of independent electrons on a finer mesh, with the empty bands raised by HSE06's shift. Tauc's line is fitted where α is 30,000 to 200,000 per cm, and no gap is given where it ends well below the cells' lowest transitions. The index is at 633 nm, from ε∞ in a finite field, with that spectrum's dispersion.", "check_against_measurements": {"summary": "Against measurements on dense films and bulk glasses of oxides and oxynitrides, this method's mean error, and its root-mean-square error in a change, were: density 1% low and 5% (45 cases); Young's modulus 18% low and 21% (29 cases); index 1% high and 3% (34 cases); dielectric constant κ 3% low and 37% (76 cases); Tauc gap 13% low and 23% (31 cases, and 1 with no value). Over amorphous materials of all sorts, they were 1% high and 2% for 50 bond lengths, and 1% high and 13% for 53 coordination numbers. No formation energy or thermal conductivity was compared.", "properties": {"density": {"bar": "met", "least_change_taken_as_resolved": "12%"}, "Young's modulus": {"bar": "missed, with an error in a change of 21% (23% among films), against a bar of 11% and 64% for predicting no change", "least_change_taken_as_resolved": "26%"}, "refractive index": {"bar": "missed, with an error in a change of 4.1% among films, against a bar of 3.5% and 19% for predicting no change", "least_change_taken_as_resolved": "7%"}, "dielectric constant κ": {"bar": "missed, with an error in a change of 37% (45% among films), against a bar of 15% and 90% for predicting no change", "least_change_taken_as_resolved": "57%"}, "Tauc gap": {"bar": "missed, with an error in a change of 23%, against a bar of 9% and 39% for predicting no change", "least_change_taken_as_resolved": "26%"}, "mean bond length": {"bar": "missed, with an error in a change of 2.7% among films, against a bar of 2% and 22% for predicting no change", "least_change_taken_as_resolved": "4%"}, "mean coordination number": {"bar": "missed, with an error in a change of 13% (15% among films), against a bar of 10% and 69% for predicting no change", "least_change_taken_as_resolved": "17%"}}}, "atoms_in_the_cell": {"Al": 10, "O": 67, "Si": 26}, "density_g_per_cm3": 2.36, "youngs_modulus_gpa": 70.692, "mean_coordination": 3.972, "mean_bond_length_angstrom": 1.653, "formation_energy_ev_per_atom": -2.99, "static_dielectric_constant": 4.648, "refractive_index": 1.501, "tauc_gap_ev": 6.463, "bulk_modulus_gpa": 45.12, "shear_modulus_gpa": 28.531, "electronic_dielectric_constant": 2.228, "hse06_gap_between_levels_at_gamma_ev": 6.225, "failures": [], "structure_from_the_learned_potential": {"cubic_cell_side_angstrom": 11.35, "positions_angstrom": {"Al": [[5.143, 9.96, 5.638], [4.698, 6.971, 9.134], [1.891, 8.445, 2.946], [6.744, 3.048, 5.415], [9.622, 10.143, 10.01], [9.097, 2.703, 2.651], [2.479, 7.891, 10.224], [2.553, 5.567, 3.698], [3.337, 9.397, 7.655], [3.98, 7.542, 4.88]], "O": [[3.615, 2.637, 0.269], [5.121, 1.596, 2.076], [10.529, 10.268, 5.575], [4.476, 1.782, 6.896], [2.923, 8.778, 0.232], [7.801, 1.82, 6.036], [5.72, 3.598, 10.254], [3.101, 7.241, 3.334], [1.163, 4.796, 10.365], [8.833, 11.069, 7.356], [1.037, 8.859, 4.398], [9.008, 5.725, 6.739], [6.754, 6.918, 6.778], [4.067, 8.618, 6.255], [3.309, 3.706, 9.254], [0.992, 5.074, 3.19], [2.859, 2.115, 4.875], [10.178, 5.359, 0.099], [6.434, 10.951, 3.184], [0.187, 4.855, 5.635], [10.505, 9.398, 8.235], [7.424, 8.552, 2.642], [10.375, 9.499, 0.137], [0.394, 7.255, 6.967], [1.638, 9.543, 7.543], [6.221, 4.194, 6.608], [7.648, 1.913, 3.087], [8.838, 8.478, 6.417], [3.231, 6.23, 10.025], [7.658, 4.712, 0.282], [8.283, 7.303, 0.009], [0.531, 2.653, 4.037], [9.692, 2.011, 1.22], [1.792, 5.261, 7.829], [5.294, 8.816, 4.19], [6.603, 0.835, 8.153], [4.453, 10.703, 7.725], [0.615, 8.065, 1.77], [6.147, 6.314, 2.756], [5.134, 9.373, 1.535], [6.671, 10.677, 5.991], [9.829, 3.942, 3.596], [3.637, 0.019, 0.602], [6.207, 7.39, 9.782], [4.442, 1.374, 9.506], [5.557, 1.815, 4.592], [4.006, 11.141, 5.064], [1.042, 0.192, 4.223], [2.714, 9.892, 2.517], [8.095, 9.385, 9.786], [8.759, 6.21, 2.185], [10.425, 5.03, 8.827], [2.41, 1.595, 2.372], [2.428, 6.186, 5.435], [4.607, 5.949, 7.762], [6.603, 4.134, 4.037], [10.659, 2.943, 10.37], [8.068, 2.389, 10.515], [0.901, 7.912, 9.533], [7.847, 4.558, 8.982], [8.702, 7.041, 8.874], [3.996, 4.671, 3.262], [5.065, 6.074, 5.107], [9.816, 0.461, 10.297], [8.124, 6.841, 4.54], [10.653, 10.129, 2.842], [3.682, 8.404, 9.019]], "Si": [[7.616, 6.98, 3.028], [5.458, 5.167, 3.68], [4.295, 2.835, 10.171], [0.003, 4.191, 4.119], [6.056, 9.409, 2.848], [5.692, 5.684, 6.65], [8.98, 5.542, 8.353], [7.312, 3.792, 10.319], [1.715, 1.6, 3.837], [1.171, 5.883, 6.463], [4.152, 1.329, 5.385], [10.939, 4.519, 10.28], [4.993, 0.813, 8.116], [7.733, 7.832, 9.925], [6.23, 1.196, 3.159], [0.576, 8.464, 8.063], [10.947, 9.233, 1.548], [8.232, 7.019, 6.123], [3.605, 9.854, 1.189], [9.644, 9.796, 6.829], [0.178, 10.194, 4.311], [7.475, 0.453, 6.828], [2.367, 4.993, 9.309], [9.565, 1.891, 10.956], [8.737, 5.888, 0.606], [3.666, 1.451, 1.358]]}}, "structure_relaxed_by_dft": {"cubic_cell_side_angstrom": 11.34, "positions_angstrom": {"Al": [[5.14, 9.95, 5.637], [4.688, 6.959, 9.117], [1.903, 8.439, 2.943], [6.752, 3.051, 5.397], [9.608, 10.127, 9.992], [9.086, 2.705, 2.645], [2.478, 7.877, 10.225], [2.552, 5.562, 3.694], [3.33, 9.388, 7.648], [3.985, 7.54, 4.869]], "O": [[3.601, 2.639, 0.269], [5.092, 1.592, 2.086], [10.522, 10.247, 5.582], [4.464, 1.779, 6.894], [2.931, 8.76, 0.242], [7.805, 1.821, 6.013], [5.712, 3.596, 10.253], [3.107, 7.232, 3.326], [1.173, 4.782, 10.359], [8.829, 11.064, 7.358], [1.048, 8.847, 4.396], [8.992, 5.712, 6.73], [6.74, 6.911, 6.782], [4.059, 8.613, 6.247], [3.311, 3.697, 9.232], [0.988, 5.079, 3.186], [2.854, 2.121, 4.862], [10.177, 5.369, 0.09], [6.427, 10.947, 3.193], [0.184, 4.857, 5.631], [10.489, 9.388, 8.249], [7.436, 8.555, 2.642], [10.33, 9.482, 0.144], [0.386, 7.255, 6.962], [1.63, 9.538, 7.55], [6.213, 4.184, 6.594], [7.632, 1.919, 3.061], [8.829, 8.466, 6.429], [3.234, 6.22, 10.017], [7.66, 4.699, 0.293], [8.257, 7.294, 0.015], [0.518, 2.657, 4.027], [9.69, 2.01, 1.22], [1.789, 5.264, 7.821], [5.297, 8.806, 4.187], [6.601, 0.843, 8.139], [4.455, 10.687, 7.716], [0.627, 8.073, 1.761], [6.148, 6.314, 2.736], [5.151, 9.367, 1.525], [6.67, 10.667, 5.985], [9.806, 3.948, 3.592], [3.619, 0.016, 0.596], [6.196, 7.376, 9.762], [4.443, 1.368, 9.504], [5.555, 1.824, 4.592], [4.014, 11.134, 5.049], [1.036, 0.193, 4.233], [2.75, 9.879, 2.538], [8.077, 9.379, 9.768], [8.771, 6.215, 2.187], [10.43, 5.03, 8.81], [2.383, 1.589, 2.363], [2.429, 6.187, 5.429], [4.584, 5.943, 7.743], [6.611, 4.137, 4.022], [10.638, 2.944, 10.354], [8.05, 2.369, 10.515], [0.9, 7.894, 9.536], [7.847, 4.542, 8.982], [8.697, 7.026, 8.874], [3.994, 4.665, 3.256], [5.069, 6.072, 5.091], [9.817, 0.454, 10.279], [8.104, 6.842, 4.538], [10.641, 10.111, 2.851], [3.67, 8.391, 9.01]], "Si": [[7.617, 6.979, 3.02], [5.46, 5.166, 3.663], [4.289, 2.831, 10.163], [11.333, 4.198, 4.112], [6.062, 9.405, 2.848], [5.679, 5.675, 6.636], [8.976, 5.529, 8.346], [7.307, 3.78, 10.319], [1.701, 1.603, 3.834], [1.168, 5.886, 6.455], [4.146, 1.335, 5.378], [10.935, 4.516, 10.266], [4.991, 0.811, 8.11], [7.72, 7.824, 9.914], [6.216, 1.201, 3.155], [0.57, 8.454, 8.068], [10.921, 9.221, 1.547], [8.217, 7.012, 6.122], [3.617, 9.843, 1.193], [9.633, 9.786, 6.836], [0.181, 10.179, 4.318], [7.477, 0.458, 6.815], [2.37, 4.985, 9.296], [9.557, 1.88, 10.945], [8.734, 5.884, 0.607], [3.644, 1.448, 1.356]]}}, "run_times": ["melt and quench on the learned potential PET-MAD-S 1.6, 6 runs (100 to 103 atoms): 3,475 to 5,399 s each on 4 vCPUs (Intel Xeon).", "r²SCAN+rVV10 relaxation in VASP, 6 runs (100 to 103 atoms): 189 to 443 s each on 16 vCPUs (AMD EPYC, Intel Xeon).", "r²SCAN response to a field in VASP, 4 runs (100 to 103 atoms): 688 to 1,279 s each on 16 vCPUs (AMD EPYC, Intel Xeon).", "r²SCAN response to a field in VASP (again, by damped steps, as the Born charges had missed their sum rule), 2 runs (100 to 103 atoms): 985 to 1,087 s each on 16 vCPUs (Intel Xeon).", "r²SCAN+rVV10 force constants in VASP, 4 runs (100 to 103 atoms): 359 to 491 s each on 16 vCPUs (Intel Xeon).", "r²SCAN+rVV10 elastic constants in VASP, 6 runs (100 to 103 atoms): 582 to 829 s each on 16 vCPUs (AMD EPYC, Intel Xeon).", "HSE06 levels in VASP, 4 runs (100 to 103 atoms): 112 to 177 s each on 16 vCPUs (AMD EPYC, Intel Xeon).", "r²SCAN optical spectrum in VASP, 4 runs (100 to 103 atoms): 331 to 658 s each on 16 vCPUs (AMD EPYC, Intel Xeon)."]}